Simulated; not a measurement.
{"material": "amorphous Si₉₀Zr₁₀ oxynitride with 20% N", "family": "silicate glasses and oxynitrides", "design": {"base": "Si", "second": "Zr", "second_percent": 10, "third": null, "third_percent": 0, "fourth": null, "fourth_percent": 0, "nitrogen": 20}, "nominal_atomic_percent": {"N": 12.9, "O": 51.61, "Si": 31.94, "Zr": 3.55}, "method": "One cell of this glass, which learned potentials quenched from the melt and DFT then relaxed. One cell's values scatter about the glass's. Springs kept the hot anions from pairing. So fast a quench leaves more disorder than a real glass has, and the composition may really crystallise or unmix. VASP then calculated the cells in r²SCAN+rVV10 at one k-point, without spin. A cell counts as relaxed if no force is over 0.15 eV/Å. A learned potential proposes how the ions follow a strain or a field, and directions in which it slides are pinned. That can leave one cell's modulus a fifth too high. The moduli are Voigt's averages, an upper bound. Neighbours are counted within 1.32 times the cation's usual distance to its three nearest anions, and their means are over the cations. The mean bond length averages each kind of bond's median. The formation energy is from the elements' crystals and molecules, whose runs had their own cutoff and k-meshes, with no correction. The electrons' responses are plain r²SCAN's. The spectrum is of independent electrons on a finer mesh, with the empty bands raised by HSE06's shift. Tauc's line is fitted where α is 30,000 to 200,000 per cm, and no gap is given where it ends well below the cells' lowest transitions. The index is at 633 nm, from ε∞ in a finite field, with that spectrum's dispersion.", "check_against_measurements": {"summary": "Against measurements on dense films and bulk glasses of oxides and oxynitrides, this method's mean error, and its root-mean-square error in a change, were: density 1% low and 5% (45 cases); Young's modulus 18% low and 21% (29 cases); index 1% high and 3% (34 cases); dielectric constant κ 3% low and 37% (76 cases); Tauc gap 13% low and 23% (31 cases, and 1 with no value). Over amorphous materials of all sorts, they were 1% high and 2% for 50 bond lengths, and 1% high and 13% for 53 coordination numbers. No formation energy or thermal conductivity was compared.", "properties": {"density": {"bar": "met", "least_change_taken_as_resolved": "12%"}, "Young's modulus": {"bar": "missed, with an error in a change of 21% (23% among films), against a bar of 11% and 64% for predicting no change", "least_change_taken_as_resolved": "26%"}, "refractive index": {"bar": "missed, with an error in a change of 4.1% among films, against a bar of 3.5% and 19% for predicting no change", "least_change_taken_as_resolved": "7%"}, "dielectric constant κ": {"bar": "missed, with an error in a change of 37% (45% among films), against a bar of 15% and 90% for predicting no change", "least_change_taken_as_resolved": "45%"}, "Tauc gap": {"bar": "missed, with an error in a change of 23%, against a bar of 9% and 39% for predicting no change", "least_change_taken_as_resolved": "26%"}, "mean bond length": {"bar": "missed, with an error in a change of 2.7% among films, against a bar of 2% and 22% for predicting no change", "least_change_taken_as_resolved": "4%"}, "mean coordination number": {"bar": "missed, with an error in a change of 13% (15% among films), against a bar of 10% and 69% for predicting no change", "least_change_taken_as_resolved": "17%"}}}, "atoms_in_the_cell": {"N": 12, "O": 52, "Si": 31, "Zr": 4}, "density_g_per_cm3": 2.963, "youngs_modulus_gpa": 110.682, "mean_coordination": 4.229, "mean_bond_length_angstrom": 1.735, "formation_energy_ev_per_atom": -2.581, "bulk_modulus_gpa": 69.198, "shear_modulus_gpa": 44.868, "failures": [], "structure_from_the_learned_potential": {"cubic_cell_side_angstrom": 10.812, "positions_angstrom": {"N": [[4.513, 5.176, 3.135], [4.688, 7.664, 3.096], [2.697, 6.32, 4.797], [0.14, 4.885, 5.93], [8.716, 10.679, 5.2], [8.331, 1.879, 3.407], [1.111, 3.096, 9.285], [10.569, 0.004, 3.571], [6.86, 1.853, 5.964], [3.561, 0.74, 5.185], [9.153, 3.443, 7.532], [10.278, 1.138, 9.119]], "O": [[10.254, 3.471, 2.576], [8.03, 10.799, 7.719], [9.69, 8.162, 4.033], [8.976, 10.282, 10.313], [7.698, 4.49, 9.482], [6.486, 7.913, 7.651], [9.489, 1.888, 0.703], [2.101, 5.145, 7.264], [7.34, 7.047, 0.515], [1.824, 0.234, 9.102], [5.002, 3.629, 1.051], [9.029, 8.184, 6.533], [6.279, 9.996, 9.535], [10.36, 9.475, 8.295], [3.711, 7.029, 7.411], [6.292, 1.135, 0.57], [2.635, 6.796, 1.717], [0.075, 6.038, 2.836], [0.631, 7.266, 7.371], [0.332, 9.368, 5.781], [7.711, 3.513, 1.327], [3.05, 8.735, 9.319], [10.277, 2.24, 5.283], [0.871, 8.698, 2.48], [4.041, 0.299, 10.206], [1.699, 1.686, 7.023], [9.776, 4.854, 0.543], [6.156, 2.192, 8.784], [6.998, 8.865, 2.587], [2.53, 6.191, 9.799], [3.955, 10.489, 7.603], [3.822, 8.799, 5.55], [9.255, 7.618, 1.691], [10.466, 5.496, 8.857], [7.174, 6.354, 3.153], [8.476, 7.606, 9.018], [4.915, 6.928, 9.738], [8.365, 3.978, 5.022], [6.356, 4.152, 7.158], [4.902, 10.501, 3.168], [5.232, 9.352, 0.871], [2.382, 0.103, 2.701], [0.456, 10.768, 0.906], [4.272, 2.555, 6.983], [2.528, 3.433, 5.216], [1.446, 4.71, 1.046], [3.892, 2.253, 2.932], [8.18, 5.86, 7.114], [0.489, 7.094, 0.227], [5.394, 6.564, 5.359], [6.005, 10.189, 5.994], [6.111, 3.318, 3.681]], "Si": [[1.842, 6.194, 0.435], [1.921, 4.897, 5.632], [10.52, 7.614, 2.761], [3.386, 6.479, 3.104], [1.149, 1.606, 8.569], [3.521, 7.207, 9.0], [7.808, 4.45, 7.833], [5.506, 10.718, 10.744], [9.952, 9.624, 4.689], [9.728, 3.659, 5.932], [10.106, 0.564, 10.8], [9.275, 10.606, 8.693], [5.867, 2.608, 7.248], [10.561, 8.536, 7.022], [5.652, 6.347, 3.755], [3.241, 10.321, 9.039], [3.914, 7.192, 5.823], [0.547, 5.635, 7.486], [4.364, 10.244, 6.059], [7.382, 0.22, 6.216], [8.877, 2.703, 2.034], [3.673, 0.737, 3.475], [5.357, 9.105, 2.489], [4.846, 3.565, 2.671], [7.96, 7.391, 7.433], [9.543, 1.139, 4.339], [0.02, 4.755, 1.811], [0.908, 10.35, 2.421], [7.637, 7.479, 2.058], [7.34, 2.782, 4.551], [2.98, 2.107, 6.112]], "Zr": [[9.483, 6.61, 10.454], [6.425, 3.029, 10.664], [10.055, 3.418, 9.504], [6.463, 8.075, 9.703]]}}, "structure_relaxed_by_dft": {"cubic_cell_side_angstrom": 10.78, "positions_angstrom": {"N": [[4.474, 5.174, 3.113], [4.689, 7.648, 3.07], [2.678, 6.308, 4.776], [0.147, 4.86, 5.9], [8.666, 10.636, 5.162], [8.279, 1.871, 3.39], [1.121, 3.071, 9.324], [10.518, 10.765, 3.547], [6.843, 1.86, 5.964], [3.547, 0.742, 5.17], [9.118, 3.44, 7.507], [10.237, 1.122, 9.092]], "O": [[10.266, 3.392, 2.559], [8.008, 10.743, 7.687], [9.661, 8.104, 4.017], [8.919, 10.229, 10.286], [7.768, 4.6, 9.476], [6.452, 7.936, 7.632], [9.384, 1.883, 0.678], [2.112, 5.104, 7.236], [7.283, 7.009, 0.514], [1.815, 0.207, 9.088], [4.963, 3.632, 1.046], [9.014, 8.192, 6.511], [6.241, 10.019, 9.466], [10.358, 9.438, 8.281], [3.689, 7.02, 7.394], [6.308, 1.176, 0.587], [2.612, 6.812, 1.691], [0.084, 5.974, 2.83], [0.662, 7.241, 7.335], [0.347, 9.348, 5.75], [7.68, 3.578, 1.366], [3.128, 8.709, 9.35], [10.233, 2.219, 5.266], [0.848, 8.66, 2.438], [4.031, 0.342, 10.206], [1.705, 1.704, 7.026], [9.807, 4.744, 0.525], [6.171, 2.225, 8.785], [7.005, 8.836, 2.594], [2.519, 6.171, 9.762], [3.942, 10.472, 7.595], [3.795, 8.779, 5.518], [9.218, 7.521, 1.682], [10.439, 5.466, 8.818], [7.152, 6.308, 3.157], [8.447, 7.609, 8.998], [4.945, 6.839, 9.698], [8.333, 3.98, 4.996], [6.339, 4.182, 7.179], [4.899, 10.49, 3.143], [5.277, 9.347, 0.852], [2.373, 0.078, 2.687], [0.438, 10.779, 0.907], [4.271, 2.567, 6.969], [2.53, 3.419, 5.175], [1.507, 4.675, 1.07], [3.85, 2.246, 2.905], [8.165, 5.884, 7.07], [0.431, 7.003, 0.225], [5.375, 6.547, 5.352], [5.974, 10.155, 5.967], [6.059, 3.324, 3.697]], "Si": [[1.822, 6.173, 0.424], [1.917, 4.88, 5.598], [10.49, 7.554, 2.742], [3.359, 6.488, 3.083], [1.156, 1.592, 8.572], [3.544, 7.168, 8.986], [7.809, 4.485, 7.811], [5.515, 10.735, 10.707], [9.908, 9.576, 4.675], [9.694, 3.648, 5.905], [10.039, 0.56, 10.768], [9.25, 10.551, 8.664], [5.865, 2.629, 7.243], [10.557, 8.511, 6.998], [5.626, 6.318, 3.749], [3.251, 10.297, 9.043], [3.889, 7.172, 5.808], [0.556, 5.611, 7.457], [4.336, 10.216, 6.049], [7.351, 0.216, 6.191], [8.834, 2.706, 2.03], [3.653, 0.732, 3.46], [5.364, 9.09, 2.479], [4.8, 3.565, 2.674], [7.929, 7.41, 7.407], [9.502, 1.124, 4.31], [0.067, 4.685, 1.804], [0.892, 10.311, 2.405], [7.604, 7.432, 2.059], [7.304, 2.78, 4.539], [2.977, 2.109, 6.097]], "Zr": [[9.371, 6.498, 10.417], [6.412, 3.075, 10.662], [10.028, 3.386, 9.469], [6.426, 8.09, 9.683]]}}, "run_times": ["melt and quench on the learned potential PET-MAD-S 1.6 (with VASP's single points, to correct its pressure), 6 runs (96 to 104 atoms): 5,662 to 7,794 s each on 4 vCPUs (AMD EPYC, Intel Xeon).", "r²SCAN+rVV10 relaxation in VASP, 6 runs (96 to 104 atoms): 291 to 458 s each on 16 vCPUs (AMD EPYC, Intel Xeon).", "r²SCAN response to a field in VASP, 4 runs (96 to 104 atoms): 731 to 1,490 s each on 16 vCPUs (AMD EPYC, Intel Xeon).", "r²SCAN response to a field in VASP (again, by damped steps, as the Born charges had missed their sum rule), 2 runs (96 to 104 atoms): 2,917 to 3,213 s each on 16 vCPUs (AMD EPYC).", "r²SCAN+rVV10 force constants in VASP, 4 runs (96 to 104 atoms): 354 to 679 s each on 16 vCPUs (AMD EPYC, Intel Xeon).", "r²SCAN+rVV10 elastic constants in VASP, 6 runs (96 to 104 atoms): 730 to 1,208 s each on 16 vCPUs (AMD EPYC, Intel Xeon).", "HSE06 levels in VASP, 4 runs (96 to 104 atoms): 101 to 267 s each on 16 vCPUs (AMD EPYC, Intel Xeon).", "r²SCAN optical spectrum in VASP, 4 runs (96 to 104 atoms): 346 to 881 s each on 16 vCPUs (AMD EPYC, Intel Xeon)."]}